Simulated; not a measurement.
{"formula": "MnPd6Ag5", "space_group": "Cmmm", "property": "magnetic ground state among collinear orders", "method": {"name": "r²SCAN", "program": "dft", "known_error": "On metals of V to Ni other than oxides and halides in our tests, it told rightly whether a magnet has a net moment or is an antiferromagnet in 82 of 96, made strong magnets' net moments 14% too large on average, and gave moments to 13 of 22 that have no magnetic order. Its competing phases and elements may have used any of our builds. Put on one zero, their energies agreed within 0.13 meV per atom in nine of ten, but about one magnetic run in fifty ended in another state."}, "notes": ["The moments are spins alone, and a site's is that within a sphere whose radius is about 0.4 of its atom's shortest bond.", "A label such as Pd1 counts that element's sites, in the structure's order.", "Plain r²SCAN's moments in the antiferromagnetic metals that we tested were about right where the measured ones are large, but 1 to 2 μB too high where those are about 2 μB or less. Plain r²SCAN also gives moments, small or large, to many metals that have no magnetic order."], "caution": "Some of these results are doubtful; see the notes after them.", "values": {"magnetic_order": "antiferromagnetic", "kind_of_order_is_decided_in_this_method": true, "net_moment_μB_per_formula_unit": 0.0, "site_moments_μB": {"Mn": [4.24, -4.24], "Pd1": [0.08, -0.08], "Pd2": [0.07, -0.07]}, "list_of_orders": [{"order": "the ground state's order (spins opposed in none of the Mn–Mn pairs at 4.04 Å, none at 6.38 Å and all at 7.76 Å)", "energy_meV_per_magnetic_atom": -4.9}, {"order": "spins opposed in none of the Mn–Mn pairs at 4.04 Å, all at 6.38 Å and all at 7.76 Å", "energy_meV_per_magnetic_atom": -1.9}, {"order": "parallel spins", "energy_meV_per_magnetic_atom": 0}, {"order": "spins opposed in half of the Mn–Mn pairs at 4.04 Å, 1/4 at 6.38 Å and none at 7.76 Å", "energy_meV_per_magnetic_atom": 7.1}, {"order": "spins opposed in all of the Mn–Mn pairs at 4.04 Å, half at 6.38 Å and none at 7.76 Å", "energy_meV_per_magnetic_atom": 12.4}]}, "structure": {"cell": {"a": 4.043, "b": 12.112, "c": 7.756}, "sites": [["Mn", "2a", 0, 0, 0], ["Pd", "4l", 0, 0.5, 0.2406], ["Pd", "8n", 0, 0.1643, 0.2461], ["Ag", "2d", 0, 0, 0.5], ["Ag", "4i", 0, 0.3324, 0], ["Ag", "4j", 0, 0.334, 0.5]], "relaxed_in": "r²SCAN", "starting_structure": "a calculated one from the Alexandria database"}, "ground_state": {"method": "r²SCAN", "program": "dft", "energy_above_hull_meV_per_atom": 25}, "notes_on_the_results": {"notes": ["By their coarse meshes of k-points, the list's energies can be several meV off.", "Spins are parallel out to 6.38 Å, and opposed in all of the Mn–Mn pairs at 7.76 Å and in none at 8.09 Å. The spins form alternating (001) layers, 7.8 Å apart.", "This is the lowest state found from seven collinear starts. The list's distances and energies, per Mn, are from rougher runs with fewer k-points, on the structure relaxed from parallel spins. With the full k-points, and relaxed only where that promised a gain, this state lies 4.7 meV per Mn below parallel spins. Relaxing this order promised next to no gain, so its structure is the one to which the parallel start relaxed. The list leaves out further states, from +15.9 up."]}}